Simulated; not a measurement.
{"formula": "YMg2", "space_group": "P6_3/mmc", "property": "surface energy and work function", "of": {"face": "(1 0 -1 1)", "terminations": ["2 Mg, with Mg at 0.37 Å beneath it as cut", "Y, with YMg at 0.79 Å beneath it as cut"]}, "method": {"name": "r²SCAN on a slab", "program": "dft", "known_error": "In our r²SCAN tests, work functions were 0.2 eV too low on average and up to 0.7 (37 faces of 16 crystals), and five elements' mean surface energies within 21% of measurement; compounds' are untested."}, "notes": ["The surface stress is rough: in our test on one face of a metal, it went from 0.8 to 1.9 N/m with the mesh and the thickness.", "The cut breaks 28.1 Y–Mg (3.53 to 3.55 Å), 10.4 Mg–Mg (2.95 to 3.10 Å) and 4.4 Y–Y (3.72 Å) bonds per nm², for the two new faces together.", "The slab's two sides differ, so its energy and stress are their means, and any pair of numbers is in the order of the terminations.", "The slab is bare and stoichiometric. A learned potential (PET-OMat) chose its cut and starting positions, from which r²SCAN relaxed it, with its middle held. A reconstruction may have been missed, and no other thickness was tried."], "values": {"mean_surface_energy_J_per_m2": 1.03, "work_function_eV": [3.62, 3.24], "mean_tensile_surface_stress_averaged_over_directions_N_per_m": 0.3, "outer_atoms_move_out_from_slab_middle_A": [{"Mg": -0.12}, {"Y": -0.34}]}, "structure": {"cell": {"a": 6.051, "c": 9.866}, "sites": [["Y", "4f", "1/3", "2/3", 0.0652], ["Mg", "2a", 0, 0, 0], ["Mg", "6h", 0.8291, 0.6582, 0.25]], "relaxed_in": "r²SCAN", "starting_structure": "a measured one from the Crystallography Open Database", "slab": {"atoms": 36, "thickness_A": 13.9, "surface_cell": {"a": 6.05, "b": 11.57, "gamma": 74.8}}}, "ground_state": {"method": "r²SCAN", "program": "dft", "energy_above_hull_meV_per_atom": 0, "magnetic_order": "none"}, "notes_on_the_results": {"notes": ["Another cut of this face gives 1.01 J/m²."]}, "run_times": {"this_property": ["The learned potential PET-OMat, first guess at the structure, which DFT may not use (12 atoms): 8 s on 4 vCPUs (AMD EPYC).", "The learned potential PET-OMat, screening and relaxations of candidate slabs, 3 runs (at most 112 atoms): from 57 s (1 face) to 2.9 min (12 faces) on 16 vCPUs (AMD EPYC), summing to 5.1 min.", "r²SCAN relaxation in a fixed cell, 6 runs (cell with vacuum): from 22 s (24 atoms, 36 k-points, 4 steps) to 3.1 min (72 atoms, 12 k-points, 6 steps) on 16 vCPUs (AMD EPYC), summing to 8.6 min.", "r²SCAN single point, 10 runs: from 22 s (24 atoms, 81 k-points, cell with vacuum) to 1.8 min (36 atoms, 45 k-points, cell with vacuum) on 16 vCPUs (AMD EPYC), summing to 9.7 min.", "r²SCAN single point (12 atoms, 567 k-points): 13 s on 4 vCPUs (AMD EPYC).", "Together these used 6.3 vCPU-hours.", "These runs were for 6 cuts of its faces together."]}}